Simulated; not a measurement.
{"formula": "La2Bi7O14", "space_group": "P1", "property": "band gap and magnetic moments under pressure", "method": {"name": "r²SCAN+rVV10, from cells of slightly less and more volume with the shape and atoms relaxed, at 0 K", "program": "dft", "known_error": "In our tests of r²SCAN on nine mostly stiff crystals without moments, the gap's dE/d ln V was on average 1.0 eV from the measured one and its dE/dP 7 meV per GPa, though a soft crystal's error per GPa can be many times that, and those tests say nothing of a magnet's slopes."}, "notes": ["Its molecules, chains or layers are only weakly bound to one another, so the modulus, and any slope per GPa, is rough.", "The slopes leave out spin–orbit coupling, which can change them.", "The remaining notes are on the crystal's structure and ground state.", "r²SCAN+rVV10 can choose the wrong magnetic order, or give one to a crystal that really has none."], "caution": "Some of these results are doubtful; see the notes after them.", "values": {"gap_slope_with_pressure_meV_per_GPa": -13.2, "gap_slope_with_log_volume_eV": 0.52, "least_direct_gap_slope_with_log_volume_eV": 0.83, "log_moment_slope_with_log_volume": null, "hydrostatic_bulk_modulus_GPa": 39.6}, "structure": {"cell": {"a": 6.991, "b": 7.003, "c": 9.528, "alpha": 98.14, "beta": 97.1, "gamma": 118.37}, "sites": [["La", "1a", 0, 0, 0], ["La", "1a", 0.3297, 0.6495, 0.9676], ["Bi", "1a", 0.1827, 0.4372, 0.3202], ["Bi", "1a", 0.2766, 0.2545, 0.6631], ["Bi", "1a", 0.4603, 0.1234, 0.3092], ["Bi", "1a", 0.5619, 0.901, 0.6626], ["Bi", "1a", 0.644, 0.3038, 0.9704], ["Bi", "1a", 0.7642, 0.8433, 0.3219], ["Bi", "1a", 0.9031, 0.5342, 0.6608], ["O", "1a", 0.0814, 0.3807, 0.0972], ["O", "1a", 0.1127, 0.0725, 0.266], ["O", "1a", 0.414, 0.7833, 0.2824], ["O", "1a", 0.2279, 0.8013, 0.6282], ["O", "1a", 0.3083, 0.2509, 0.8859], ["O", "1a", 0.4031, 0.0524, 0.086], ["O", "1a", 0.5176, 0.4615, 0.3343], ["O", "1a", 0.5037, 0.597, 0.7375], ["O", "1a", 0.5985, 0.2487, 0.7244], ["O", "1a", 0.6445, 0.9938, 0.8941], ["O", "1a", 0.693, 0.7325, 0.0989], ["O", "1a", 0.7999, 0.1906, 0.3431], ["O", "1a", 1.0355, 0.3449, 0.7328], ["O", "1a", 1.0021, 0.6877, 0.8812]], "relaxed_in": "r²SCAN+rVV10", "starting_structure": "a calculated one from the Materials Project"}, "ground_state": {"method": "r²SCAN+rVV10", "program": "dft", "energy_above_hull_meV_per_atom": 69, "band_gap_eV": 0.52, "band_gap_with_spin_orbit_eV": 0.49, "magnetic_order": "antiferromagnetic", "kind_of_order_is_decided_in_this_method": false}, "notes_on_the_results": {"notes": ["With 2% less and more volume (steps of 0.02 in ln V), and the shape and atoms relaxed, in the same magnetic order, the pressure changes by +0.87 and −0.71 GPa, which is a bulk modulus of 39.6 GPa. Each 1% of volume changes a by 0.21%, b by 0.19% and c by 0.59%, and the angles too.", "The r²SCAN+rVV10 gap changes by −11 meV when squeezed and by +10 meV when stretched, so dE/d ln V is 0.52 eV and dE/dP is −13.2 meV per GPa.", "The least direct gap changes by −19 meV when squeezed and by +14 meV when stretched, so its dE/d ln V is 0.83 eV and its dE/dP is −20.9 meV per GPa.", "The moments are too weak for a slope, at 0.045 μB per atom. From the squeezed cell to the stretched one, the integral of the spin density's size is 0.045, 0.045 and 0.046 μB per atom.", "A slope of under 1 eV in the volume is within the method's error, so even its sign is unsure.", "The remaining notes are on the crystal's structure and ground state.", "The crystal's relaxation moved far from the starting structure.", "The magnetic order is undecided, since the lowest states are too close to rank with confidence.", "The ground state's band edges weren't searched for again with spin–orbit coupling, so its gap with that may be too wide.", "Where a spin is spread over several atoms, as here, the gap in r²SCAN+rVV10 was typically about half of HSE06's in our tests."]}, "run_times": {"this_property": ["r²SCAN+rVV10 relaxation in a fixed cell, 11 runs (46 atoms, 60 k-points, spin-polarised): from 3.2 min (3 steps) to 18 min (9 steps) on 16 vCPUs (AMD EPYC), summing to 86 min.", "r²SCAN+rVV10 single point with band energies, 3 runs (46 atoms, 60 k-points, spin-polarised): from 2.4 min to 3.3 min (both of those: bands at 47 k-points) on 16 vCPUs (AMD EPYC), summing to 8.4 min.", "Together these used 25 vCPU-hours."]}}